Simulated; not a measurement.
{"formula": "HfTi2O6", "space_group": "C2/m", "property": "Seebeck coefficient against doping and temperature", "of": {"carriers": "holes"}, "method": {"name": "Boltzmann equation at a constant relaxation time, on HSE06's bands with spin–orbit coupling, as our own script fitted them to its levels and r²SCAN's", "program": "The DFT code and BoltzTraP2 26.3.1", "known_error": "In our only tests with gaps over 1 eV in r²SCAN, on three oxides and TiCoSb, whose gaps reach 2.2 eV, it fell short of all 14 measured coefficients, typically by a third."}, "notes": ["BoltzTraP2 interpolated the bands from 337 k-points that symmetry leaves distinct, and misses further points near the edges by about 1 meV.", "Each mass is that of one parabolic band with as many holes and the same conductivity or Seebeck coefficient.", "The values without an axis are for grains of all orientations side by side. In so low a symmetry the axes are the conductivity's principal ones, which are found anew at each doping and temperature.", "While one sign of carrier conducts, the coefficient depends on how the relaxation time changes with energy, and not on its length. The second set of values has scattering in proportion to the density of states, which in doped crystals missed measurements by more, nearly always falling short, and sometimes had the wrong sign.", "Doping only moves the Fermi level in the static crystal's bands, which is crude at 10²¹ per cm³. Phonon drag and polarons are left out, and whether the crystal can be so doped or so heated isn't calculated.", "The remaining notes are on the crystal's structure and ground state.", "In a wide-gap oxide of Ti, V, Nb, Ta, Mo or W, the gap in r²SCAN is typically 0 to 15% below the measured edge of absorption, by our tests."], "caution": "Some of these results are doubtful; see the notes after them.", "values": {"net_doping_per_cm3": [1e+18, 1e+19, 1e+20, 1e+21], "seebeck_coefficient_microvolt_per_K": {"300 K": [634, 440, 272, 158], "600 K": [815, 617, 421, 239], "900 K": [874, 676, 478, 284]}, "seebeck_coefficient_with_scattering_by_density_of_states_microvolt_per_K": {"300 K": [478, 282, 103, -1], "600 K": [647, 449, 255, 94], "900 K": [744, 546, 350, 171]}, "seebeck_coefficient_by_axis_microvolt_per_K": {"best conducting": {"300 K": [622, 427, 261, 156], "600 K": [812, 614, 418, 238], "900 K": [872, 674, 476, 283]}, "second": {"300 K": [646, 451, 283, 157], "600 K": [822, 624, 428, 245], "900 K": [885, 686, 489, 295]}, "third": {"300 K": [654, 459, 290, 166], "600 K": [816, 618, 422, 236], "900 K": [866, 668, 470, 274]}}, "conductivity_over_relaxation_time_1e18_per_ohm_m_s": {"300 K": [0.019, 0.19, 1.7, 13], "600 K": [0.011, 0.11, 1.1, 10], "900 K": [0.0088, 0.088, 0.87, 8.4]}, "conductivity_over_relaxation_time_by_axis_1e18_per_ohm_m_s": {"best conducting": {"300 K": [0.033, 0.32, 2.9, 20], "600 K": [0.018, 0.18, 1.7, 16], "900 K": [0.014, 0.14, 1.4, 13]}, "second": {"300 K": [0.013, 0.13, 1.2, 9.3], "600 K": [0.008, 0.08, 0.79, 7.2], "900 K": [0.0065, 0.065, 0.65, 6.3]}, "third": {"300 K": [0.012, 0.12, 1.1, 9.0], "600 K": [0.0077, 0.077, 0.76, 7.0], "900 K": [0.006, 0.06, 0.6, 5.7]}}, "fermi_level_below_the_valence_band_top_eV": {"300 K": [-0.11, -0.05, 0.02, 0.1], "600 K": [-0.32, -0.2, -0.08, 0.04], "900 K": [-0.57, -0.39, -0.21, -0.02]}, "conductivity_mass_in_electron_masses": {"300 K": [1.5, 1.5, 1.6, 2.2], "600 K": [2.5, 2.5, 2.6, 2.8], "900 K": [3.2, 3.2, 3.2, 3.4]}, "seebeck_mass_in_electron_masses": {"300 K": [3.0, 3.1, 3.8, 6.6], "600 K": [6.0, 6.0, 6.2, 6.7], "900 K": [6.3, 6.3, 6.4, 6.4]}, "highest_power_factor_over_relaxation_time_1e10_W_per_m_K2_s": {"300 K": 32, "600 K": 57, "900 K": 68}, "doping_at_that_power_factor_per_cm3": {"300 K": 1e+21, "600 K": 1e+21, "900 K": 1e+21}, "seebeck_coefficient_at_that_power_factor_microvolt_per_K": {"300 K": 158, "600 K": 239, "900 K": 284}, "gap_of_these_bands_eV": 4.69}, "structure": {"cell": {"a": 9.82, "b": 3.623, "c": 6.628, "beta": 118.74}, "sites": [["Hf", "2a", 0, 0, 0], ["Ti", "4i", 0.1775, 0, 0.6224], ["O", "4i", 0.0216, 0, 0.704], ["O", "4i", 0.2775, 0, 0.3984], ["O", "4i", 0.3585, 0, 0.9076]], "relaxed_in": "r²SCAN", "starting_structure": "a calculated one from the Alexandria database"}, "ground_state": {"method": "r²SCAN", "program": "dft", "energy_above_hull_meV_per_atom": 62, "magnetic_order": "none"}, "notes_on_the_results": {"notes": ["The bands are r²SCAN's, corrected by a fit to HSE06's own levels at 61 k-points. Near the edges the fit misses a point that is left out of it by about 4 meV, on average.", "The bands have a gap of 4.69 eV, against a gap of 3.45 eV in r²SCAN with spin–orbit coupling.", "Within 0.3 eV of their top, the valence bands have maxima at Γ (one valley), at a point near k = (0.88, 0.2, −0.07) (4 valleys, 0.07 eV lower), at the zone-boundary point k = (1, 0, 0) (one valley, 0.10 eV lower), at a point near k = (0.32, 0.45, −0.38) (4 valleys, 0.12 eV lower) and further off at other points. Here k is in the reciprocal axes of the conventional cell. Valleys with a barrier of under 15 meV between them count as one.", "The highest power factor is sought among the dopings of 10¹⁷ to 10²¹ per cm³ that give the coefficient the carriers' own sign, and leave the Fermi level within 0.5 eV of the gap. At 300, 600 and 900 K it is still rising at one of those limits."]}, "run_times": {"this_property": ["r²SCAN+SOC single point with band energies, 5 runs (9 atoms, 108 k-points): from 8 s (bands at 4 k-points) to 20 s (bands at 146 k-points) on 16 vCPUs (AMD EPYC), summing to 72 s.", "Gaussian-process model of a hybrid's correction to the bands, 3 runs: 2 to 3 s each on 4 vCPUs (Intel Xeon), summing to 8 s.", "HSE06+SOC single point with band energies, 2 runs (9 atoms, 36 k-points, light settings): 33 s (bands at 20 k-points) and 41 s (bands at 28 k-points) on 16 vCPUs (AMD EPYC).", "BoltzTraP2, band interpolation and Boltzmann transport (9 atoms, 11 bands, 337 irreducible k-points): 14 s on 4 vCPUs (Intel Xeon).", "BoltzTraP2, band interpolation and search for valleys (9 atoms, 11 bands, 337 irreducible k-points): 4 s on 4 vCPUs (Intel Xeon).", "Together these used 41 vCPU-minutes."]}}